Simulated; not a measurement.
{"formula": "YAu4In3", "space_group": "R-3m", "property": "relaxed structure and formation energy", "method": {"name": "r²SCAN", "program": "dft", "known_error": "On alloys and other crystals with few anions or none in our tests, it missed measured formation enthalpies by 0.05 eV per atom and volumes by 1.5% on average. Its competing phases and elements may have used any of our builds. Put on one zero, their energies agreed within 0.13 meV per atom in nine of ten, but about one magnetic run in fifty ended in another state."}, "notes": ["A learned potential took the relaxation's first steps, and DFT finished it. No distortion of lower symmetry was looked for, except any that an order of spins or orbitals brings, so the crystal may be unstable against one.", "The values with spin–orbit coupling rest on a further run, with no atom moved. All the others leave it out.", "The hull is built from a list of measured and predicted phases of these elements, in the same method. Most of those were relaxed by a learned potential and then loosely by DFT, which in a few left the potential's cell as it was.", "In our tests the cohesive energies of 22 transition metals missed by 0.4 eV per atom on average, and a compound carries its elements' errors in proportion.", "The states at the Fermi level are averaged over about 0.1 eV.", "A label such as Au1 counts that element's sites, in the structure's order.", "The formation energy is relative to hcp Y (ferromagnetic in r²SCAN, unlike the real metal; the moments lower that metal by about 40 meV per Y atom), fcc Au and tetragonal In.", "Our list of phases has no other structure of this formula, so none was compared."], "structure": {"cell": {"a": 4.646, "c": 27.131}, "sites": [["Y", "3a", 0, 0, 0], ["Au", "6c", 0, 0, 0.1225], ["Au", "6c", 0, 0, 0.386], ["In", "3b", 0, 0, 0.5], ["In", "6c", 0, 0, 0.2516]], "relaxed_in": "r²SCAN", "before_relaxation": {"source": "a calculated one from the Alexandria database", "space_group": "R-3m", "cell": {"a": 4.686, "c": 27.492}, "sites": [["Y", "3a", 0, 0, 0], ["Au", "6c", 0, 0, 0.1232], ["Au", "6c", 0, 0, 0.3836], ["In", "3b", 0, 0, 0.5], ["In", "6c", 0, 0, 0.2513]]}}, "values": {"formation_energy_eV_per_atom": -0.452, "energy_above_hull_meV_per_atom": 91, "cohesive_energy_eV_per_atom": 3.58, "band_gap_eV": 0.0, "states_at_fermi_level_per_eV_per_atom": 0.4, "unenhanced_sommerfeld_coefficient_mJ_per_K2_per_mol_of_atoms": 0.95, "density_g_per_cm3": 12.0, "volume_Å3_per_atom": 21.13, "magnetic_order": "none", "formation_energy_with_spin_orbit_eV_per_atom": -0.454, "band_gap_with_spin_orbit_eV": 0.0, "states_at_fermi_level_with_spin_orbit_per_eV_per_atom": 0.41, "dimensions_of_bonding": 3, "is_polar": false, "nearest_neighbours_Å": {"Au–In": 2.8, "Y–Au": 3.04}, "neighbours": {"Y": "8 Au (6 at 3.04 and 2 at 3.32 Å) and 6 In at 3.48 Å", "Au1": "7 In (3 at 2.90, 3 at 2.94 and 1 at 3.50 Å), 3 Au at 3.28 Å and 1 Y at 3.32 Å", "Au2": "4 In (3 at 2.80 and 1 at 3.09 Å), 3 Y at 3.04 Å and 3 Au at 3.28 Å", "In1": "8 Au (6 at 2.94 and 2 at 3.09 Å)", "In2": "7 Au (3 at 2.80, 3 at 2.90 and 1 at 3.50 Å) and 3 Y at 3.48 Å"}, "shortest_distances_of_other_pairs_Å": {"In–In": 3.54}, "lowest_mixture_of_other_formulas": [{"formula": "AuIn2", "space_group": "Fm-3m", "share_of_atoms": 0.482, "formation_energy_eV_per_atom": -0.312, "structure_is_from": "the Materials Project"}, {"formula": "Y4Au10In3", "space_group": "Cmce", "share_of_atoms": 0.304, "formation_energy_eV_per_atom": -0.759, "structure_is_by_analogy": true}, {"formula": "YAu3", "space_group": "Pmmn", "share_of_atoms": 0.214, "formation_energy_eV_per_atom": -0.759, "structure_is_from": "the Materials Project"}], "energy_above_that_mixture_meV_per_atom": 91}, "notes_on_the_results": {"notes": ["No lower state came from starting with parallel spins."]}, "run_times": {"relaxation_and_ground_state": ["The learned potential PET-MAD, first guess at the structure, which DFT may not use (8 atoms): 14 s on 4 vCPUs (AMD EPYC).", "r²SCAN single point, 5 runs (8 atoms): from 10 s (242 k-points, light settings) to 24 s (242 k-points, spin-polarised, light settings) on 4 vCPUs (Intel Xeon), summing to 90 s.", "r²SCAN relaxation (8 atoms, 256 k-points, 6 steps): 9 s on 16 vCPUs (AMD EPYC).", "r²SCAN single point with band energies (8 atoms, 338 k-points, bands at 154 k-points): 8 s on 16 vCPUs (AMD EPYC).", "r²SCAN single point with density of states (8 atoms, 128 k-points, 1,024-point k-mesh for the density of states): 30 s on 4 vCPUs (Intel Xeon).", "r²SCAN+SOC single point with density of states (8 atoms, 128 k-points, 1,024-point k-mesh for the density of states): 17 s on 16 vCPUs (AMD EPYC).", "Together these used 18 vCPU-minutes."]}}